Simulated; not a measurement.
{"formula": "Na2OsBr6", "space_group": "P2_1/c", "property": "orbital make-up of the electronic states", "method": {"name": "r²SCAN+rVV10, with Löwdin's projections of the states", "program": "our DFT code", "known_error": "In our tests on 61 crystals, our DFT code and VASP agreed within 0.05 eV on a centre and 1 point on a share nine times in ten, but another choice of orbitals often changes a share by 10 to 60% of itself, and typically moves a centre by 0.1 eV, or by 0.3 for an early metal's d and 0.7 for a metal's p."}, "notes": ["Our DFT code projects the states on free atoms' orbitals, made orthogonal by Löwdin's method, and our own script averages over energy, so counts and shares are approximate.", "A shell's centre is the mean energy of the middle 80% of its filled states, over all its element's atoms, and its marks are the means around their 10% and 90% points. Its count includes its share of the bonds, so a formally empty shell has one too.", "Energies are from the valence-band top, and states are counted down to −12 eV, or −17 for Br 4p. A shell may have gaps between its marks, so its centre is a mean and needn't be a level. Weight in a distant band can pull a mark far out, and the centre too.", "The shares of the highest filled and the lowest empty state are means over any states that are degenerate with them. Those within 0.3 eV can differ, since a flatter band nearby can outweigh that state.", "The rest of the states lies in shells that aren't named, such as most elements' outer s, or in no orbital, as between the atoms. Most metals' empty p shells aren't projected on, so their neighbours' counts and shares take in part of that weight.", "These states are calculated without spin–orbit coupling, which would split Br 4p and Os 5d.", "The remaining notes are on the crystal's structure and ground state.", "Without a U, the gap in r²SCAN+rVV10 of a compound with moments on an open d shell can be several times too narrow.", "The magnetic orders were compared without spin–orbit coupling, which is strong on Os, and can change which is lowest.", "r²SCAN+rVV10 can choose the wrong magnetic order, or give one to a crystal that really has none."], "caution": "The crystal's structure or ground state is in some doubt; see the notes after the results.", "values": {"filled_shells": {"Os 5d": {"electrons_per_atom": 6.3, "centre_eV": -3.18, "lower_mark_eV": -4.9, "upper_mark_eV": -0.3}, "Br 4p": {"electrons_per_atom": 5.4, "centre_eV": -2.75, "lower_mark_eV": -4.8, "upper_mark_eV": -1.3}}, "shares_within_0.3_eV_of_the_valence_band_top_percent": {"Os 5d": 65, "Br 4p": 33, "the rest": 3}, "shares_within_0.3_eV_of_the_conduction_band_bottom_percent": {"Os 5d": 69, "Br 4p": 28, "the rest": 2}, "shares_of_the_highest_filled_state_percent": {"Os 5d": 63, "Br 4p": 35, "the rest": 2}, "shares_of_the_lowest_empty_state_percent": {"Os 5d": 70, "Br 4p": 27, "the rest": 2}}, "structure": {"cell": {"a": 6.8, "b": 7.118, "c": 11.806, "beta": 122.62}, "sites": [["Na", "4e", 0.3045, 0.1004, 0.7681], ["Os", "2a", 0, 0, 0], ["Br", "4e", 0.1163, 0.0207, 0.2399], ["Br", "4e", 0.2227, 0.7039, 0.0506], ["Br", "4e", 0.3551, 0.1879, 0.0571]], "relaxed_in": "r²SCAN+rVV10", "starting_structure": "a calculated one from the Alexandria database"}, "ground_state": {"method": "r²SCAN+rVV10", "program": "our DFT code", "energy_above_hull_meV_per_atom": 7, "magnetic_order": "antiferromagnetic"}, "notes_on_the_results": {"notes": ["The remaining notes are on the crystal's structure and ground state.", "By the formula's charges, its Os has four 5d electrons, and in an octahedron spin–orbit coupling usually leaves such an ion with no moment (J = 0). So the real crystal may well have no moments on Os, and no order of them. In our tests K₂OsBr₆ and Ba₂YIrO₆ kept their moments even with the coupling, though both are really non-magnetic (Warzanowski et al., doi:10.1103/PhysRevB.108.125120, 2023; and Hammerath et al., arXiv:1707.06027, 2017)."]}, "run_times": {"this_property": ["Our DFT code, r²SCAN+rVV10 single point with density of states (36 atoms, 45 k-points, 192-point k-mesh for the density of states, spin-polarised): 4.5 min on 16 vCPUs (AMD EPYC)."]}}